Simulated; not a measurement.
{"formula": "Ba8RhPt3", "space_group": "R-3m", "property": "one free layer's structure and bands, and the energy to peel it off the crystal", "method": {"name": "r²SCAN+rVV10", "program": "dft", "known_error": "In our tests its exfoliation energies lay within the wide scatter of measurements for three crystals and 35% under the one measurement for a fourth, and of gapless layers only graphene has been compared, whose work function it put 0.3 eV too low."}, "notes": ["The layer's values leave out spin–orbit coupling.", "The layer was relaxed with about 14 Å of vacuum between its images, keeping its symmetry, and wasn't tested for distortions or unstable vibrations. Its cell is converged to about 0.3% by its stress, with any steps made between relaxations in fixed cells.", "The space group and the ground state are the bulk crystal's, as are the sizes of the errors in the later notes, though their warnings about the method hold for the layer too."], "caution": "Some of these results are doubtful; see the notes after them.", "structure": {"free_layer": {"layer_group_in_its_standard_setting": "p-3m1", "cell": {"a": 9.088, "b": 9.088, "gamma": 120.0}, "columns": ["element", "x", "y", "height_Å"], "atoms": [["Ba", 0.1639, 0.3278, -1.621], ["Ba", 0.1639, 0.8361, -1.621], ["Ba", 0.6722, 0.8361, -1.621], ["Ba", 0.6667, 0.3333, -1.62], ["Ba", 0.3333, 0.6667, 1.62], ["Ba", 0.3278, 0.1639, 1.621], ["Ba", 0.8361, 0.1639, 1.621], ["Ba", 0.8361, 0.6722, 1.621], ["Rh", 0.0, 0.0, 0.0], ["Pt", 0.0, 0.5, 0.0], ["Pt", 0.5, 0.0, 0.0], ["Pt", 0.5, 0.5, 0.0]], "relaxed_in": "r²SCAN+rVV10"}, "bulk_crystal": {"cell": {"a": 9.088, "c": 21.904}, "sites": [["Ba", "6c", 0, 0, 0.258], ["Ba", "18h", 0.1635, 0.8365, 0.0751], ["Rh", "3a", 0, 0, 0], ["Pt", "9e", 0.5, 0, 0]], "relaxed_in": "r²SCAN+rVV10", "starting_structure": "a calculated one from the Alexandria database"}}, "values": {"exfoliation_energy_meV_per_Å2": 31.6, "exfoliation_energy_meV_per_atom": 189, "layer_band_gap_eV": 0.0, "layer_states_at_fermi_level_per_eV_per_atom": 0.85, "layer_work_function_eV": 2.25, "layer_magnetic_order": "none", "layer_thickness_between_outermost_nuclei_Å": 3.24, "layer_strain_when_freed_percent": 0.0, "layer_spacing_in_the_crystal_Å": 7.3, "shortest_contact_between_layers_Å": 4.76}, "ground_state": {"method": "r²SCAN+rVV10", "program": "dft", "energy_above_hull_meV_per_atom": 2, "magnetic_order": "none"}, "notes_on_the_results": {"notes": ["Those differ slightly, which adds to the error of any difference between the runs, and can by itself fail a check.", "The shortest contact between the crystal's layers is Ba–Ba, which may be partly a chemical bond, unlike those in the van der Waals crystals of our tests."]}, "run_times": {"this_property": ["r²SCAN+rVV10 single point, 8 runs (12 atoms, 324 k-points): 14 to 41 s each on 16 vCPUs (AMD EPYC), summing to 3.7 min.", "r²SCAN+rVV10 single point, 2 runs (12 atoms, 36 k-points, cell with vacuum): 63 to 66 s each on 4 vCPUs (AMD EPYC).", "r²SCAN+rVV10 single point, 2 runs (12 atoms, 36 k-points, spin-polarised, cell with vacuum): 63 to 64 s each on 16 vCPUs (AMD EPYC).", "r²SCAN+rVV10 relaxation in a fixed cell (12 atoms, 36 k-points, cell with vacuum, 4 steps): 74 s on 16 vCPUs (AMD EPYC).", "r²SCAN+rVV10 single point with band energies (12 atoms, 36 k-points, bands at 51 k-points, cell with vacuum): 51 s on 16 vCPUs (AMD EPYC).", "Together these used 2.2 vCPU-hours."]}}